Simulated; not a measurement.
{"formula": "Ba2SnS4", "space_group": "P2_1/m", "property": "spin–orbit splittings at the band edges", "method": {"name": "r²SCAN with spin–orbit coupling", "program": "dft", "known_error": "In our tests on 11 semiconductors with no atom heavier than tellurium, r²SCAN's split-off energies were typically 5% under the measured ones (in Carrier and Wei, arXiv:cond-mat/0403409), while its gaps are usually too narrow, and its spin splittings have had only one test against measurement (Sakano et al., arXiv:1205.3005)."}, "notes": ["The bands, and so the gap, were made self-consistent with spin–orbit coupling, with no atom moved.", "The crystal has an inversion, which with time reversal keeps every level twofold, so no band's spins are split.", "The remaining notes are on the crystal's structure and ground state.", "The gap in r²SCAN+rVV10 is typically 20 to 30% too narrow, by our tests."], "caution": "The crystal's structure or ground state is in some doubt; see the notes after the results.", "values": {"r²SCAN_gap_without_the_coupling_eV": 2.59, "r²SCAN_gap_with_the_coupling_eV": 2.58, "valence_top_at": "Γ", "conduction_bottom_at": "Γ", "valence_spin_splitting_meV": 0, "valence_spin_splitting_coefficient_α_eV_Å": 0, "conduction_spin_splitting_meV": 0, "conduction_spin_splitting_coefficient_α_eV_Å": 0}, "structure": {"cell": {"a": 7.099, "b": 6.939, "c": 8.787, "beta": 108.69}, "sites": [["Ba", "2e", 0.2174, 0.25, 0.0524], ["Ba", "2e", 0.2713, 0.25, 0.5684], ["Sn", "2e", 0.7742, 0.25, 0.2026], ["S", "2e", 0.5764, 0.25, 0.3761], ["S", "2e", 0.5958, 0.25, 0.9215], ["S", "4f", -0.0031, 0.0119, 0.7351]], "relaxed_in": "r²SCAN+rVV10", "starting_structure": "a calculated one from the Alexandria database"}, "ground_state": {"method": "r²SCAN+rVV10", "program": "dft", "energy_above_hull_meV_per_atom": 8, "magnetic_order": "none"}, "notes_on_the_results": {"notes": ["Without the coupling, neither edge is a threefold level that lies clear of the other bands, so no split-off energy is given.", "The remaining notes are on the crystal's structure and ground state.", "The crystal lies 8 meV per atom above another structure of this formula, one from the Materials Project in space group P2_1/c."]}, "run_times": {"this_property": ["r²SCAN single point, 2 runs (14 atoms): 11 s (24 k-points) and 19 s (96 k-points) on 4 vCPUs (AMD EPYC).", "r²SCAN single point with band energies (14 atoms, 24 k-points, bands at 75 k-points): 14 s on 16 vCPUs (AMD EPYC).", "r²SCAN single point with band energies (14 atoms, 24 k-points, bands at 5 k-points): 12 s on 4 vCPUs (AMD EPYC).", "r²SCAN+SOC single point with band energies (14 atoms, 24 k-points, with a search for the band edges over many further k-points): 19 s on 16 vCPUs (AMD EPYC).", "Together these used 12 vCPU-minutes."]}}